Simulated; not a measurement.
{"defect": "Al in place of As (an antisite)", "place": "8.1 Å into the In₀.₅Al₀.₅As from interface 1, the (001) interface of In₀.₅Ga₀.₅As under In₀.₅Al₀.₅As", "stack": "In₀.₅Al₀.₅As on In₀.₅Ga₀.₅As(001)", "series": ["Al on the As site of In₀.₅Al₀.₅As in a stack of In₀.₅Al₀.₅As on In₀.₅Ga₀.₅As(001), by its depth at interface 1, the (001) interface of In₀.₅Ga₀.₅As under In₀.₅Al₀.₅As"], "model": "The clean cell has 192 atoms and is 11.8 × 11.8 Å in the plane. It repeats 19 Å of In₀.₅Ga₀.₅As and 16 Å of In₀.₅Al₀.₅As, with no vacuum. The cell is a coherent (001) superlattice of 19 Å of In₀.₅Ga₀.₅As and 16 Å of In₀.₅Al₀.₅As, with InP's r²SCAN lattice constant in the plane (a = 5.907 Å). The In₀.₅Ga₀.₅As is stretched by 0.3%. The In₀.₅Al₀.₅As is stretched by 0.3%. An alloy is ordered, so that each site's four neighbours have their sublattice's mean composition, and its band edges differ somewhat from a random one's. It was built from the ideal lattices, and r²SCAN relaxed its atoms and its period.", "method": "Plane-wave PAW DFT in our DFT code, with waves that fade out about a cutoff of 510 eV and end at 561, the one k-point (¼, ¼, ¼) and 0.01 eV of Gaussian smearing. The meta-GGA r²SCAN and the screened hybrid HSE06 each relaxed all the atoms, at a fixed lattice. The learned potential PET-MAD, which knows no charge, relaxed 46 starts near this site and proposed 10 forms. Rough neutral single points, and then the relaxed states' orbitals, suggested which charges could be stable with the Fermi level between about -0.2 and 1.2 eV on HSE06's scale below. No charge past ±4 was tried, nor past ±2 in a cell that differs from the clean one only by an O atom or an added H. r²SCAN relaxed the likeliest forms, and some that were built by rule, with the charge +4, +3, +2, +1, 0, −1 or −2. In each charge that it held, it also relaxed any new form among the lowest two that another learned potential found from those forms and 32 or more distortions. That search had two rounds, whose starts and forms are counted together, repeats included. The second had more and other distortions, and handed up to twice as many forms to r²SCAN. HSE06 relaxed the lowest of them and further starts, with the charge +2, +1, 0, −1 or −2. Each charge's lowest state was then solved again, in every functional, with a free spin and a search for lower electronic states. A charge counts only if it stays at the defect. Its periodic images are removed by this study's own solution of Komsa and Pasquarello's model, with a Gaussian charge and a fitted dipole between layers of calculated permittivity, lined up at the far atoms. As a check, HSE06 relaxed each state again in a cell of twice the area, without that search. A layer's band edges are calculated apart, in the same functional on a k-mesh, and lined up by the potential at its inner atoms. They are the bulk material's, and lack a thin layer's confinement, though a monolayer's are those of the lone sheet. A crystal's have r²SCAN's shift from spin–orbit coupling, which nothing else has, and a glass's lie in the tails of its bands. No energy has vibrations or temperature.", "known_errors": "Against 10 measured levels of dangling bonds at Si and SiC under SiO₂, HSE06 was 0.58 eV off on average (28% of the gap). That failed our check, as it did no better between like cases than predicting no change. On Si its +1/0 levels were on average 0.31 eV too low (28%), and its 0/−1 levels 0.13 eV too high (12%). On SiC those of a C adatom over a second-layer C, which may not be the measured centre, were 2.01 eV too high (62%). Against 46 measured levels of main-group defects in bulk crystals, placed in the middle of such stacks' channels, HSE06 gave a value for 43, and was 0.13 eV off on average (7% of the gap). That missed our marks, but beat predicting no change between like cases. Against 24 measured levels of transition metals placed likewise, HSE06 was 0.18 eV off on average (13% of the gap). That passed our check. Against 7 measured valence offsets of heterojunctions, HSE06 was 0.12 eV off on average (23% of their size). That missed our marks, but beat predicting no change between like cases. HSE06's isotropic hyperfine couplings were a median of 22% from 9 measured ones. That missed our marks, but beat predicting no change between like cases. This stack's HSE06 barrier for holes from In₀.₅Ga₀.₅As into In₀.₅Al₀.₅As, as a mean over its interfaces, is 0.00 eV (1%) over the median of 2 laboratories' measurements. A 4×4 k-mesh moved r²SCAN's formation energies of seven defects by up to 0.03 eV (about 1%) in a stack on Si that is 12 Å wide, and a Si vacancy's by 0.18 eV (about 5%) in one of 11 Å. The search for forms had one round unless the method says two, and it can miss a lower one, above all in a glass. After one round, a harder search put some charge over 0.1 eV lower in r²SCAN in 18 of 70 random defects, by 0.55 eV on average (19% of those formation energies) and up to 1.3. After two, a third round did so in 8 of 50 others, by 0.47 eV on average (23% of those formation energies) and up to 1.0. A state with fewer than two unpaired electrons had our DFT code's light search for lower electronic states, and its standard one lowered none of 180 such states. In 139 defects, VASP's r²SCAN levels on the same structures differed by 0.02 eV on average (0.8% of the first layer's HSE06 gap).", "notes": ["At a level outside the gap of In₀.₅Ga₀.₅As, one of the two charges would in time give its carrier to those bands. It stays at the defect here, since this thin cell's gap is wider or its own atoms hold it."], "conventions": "Edges, levels and orbitals count from each functional's own valence edge of In₀.₅Ga₀.₅As, where that layer comes nearest to the defect. A formation energy has the Fermi level there, and exchanges atoms with fcc Al and grey As. A solid element has its r²SCAN structure, with rVV10 for As, a dense k-mesh, and no spin unless it's Cr, Mn, Fe, Co or Ni. A hybrid's energy for a metal is a doubtful zero, as the program often warned there of an unstable state, and its search lowered Co and Ni by 0.1 to 0.3 eV an atom. Atoms keep their numbers in the clean stack. The near atoms' places count from the defect's centre, with z across the layers. Each is at its periodic image nearest that, so a bond may cross the cell's edge. An IAO charge is an atom's charge in our DFT code's intrinsic atomic orbitals. A distortion includes any shift of whole layers against each other, which so small a cell can exaggerate.", "the_site_in_the_clean_stack_in_HSE06": {"atoms": [{"atom": "As149", "bonds_angstrom": ["Al 2.481", "Al 2.482", "In 2.623", "In 2.625"], "bond_angles_degrees": [104.9, 108.5, 109.7, 109.7, 109.8, 113.9], "iao_charge": -0.3}]}, "band_edges_eV": {"HSE06": {"In₀.₅Ga₀.₅As": {"valence": 0.0, "conduction": 0.51}, "In₀.₅Al₀.₅As": {"valence": -0.22, "conduction": 1.11}}, "HISS": {"In₀.₅Ga₀.₅As": {"valence": 0.0, "conduction": 0.83}, "In₀.₅Al₀.₅As": {"valence": -0.24, "conduction": 1.47}}, "TASK": {"In₀.₅Ga₀.₅As": {"valence": 0.0, "conduction": 0.82}, "In₀.₅Al₀.₅As": {"valence": -0.26, "conduction": 1.62}}, "r²SCAN": {"In₀.₅Ga₀.₅As": {"valence": 0.0, "conduction": 0.19}, "In₀.₅Al₀.₅As": {"valence": -0.22, "conduction": 0.85}}, "G₀W₀ from HSE06, in the bulk crystal, on HSE06's scale, with no like correction to the defect's levels": {"known_error": "G₀W₀'s edges aren't shown to be better than the hybrids'. It has no vertex terms or vibrations, its gap of Si is 1.41 eV, or 26% over the 1.12 measured at room temperature, and a start from r²SCAN made seven crystals' gaps 6 to 15% narrower.", "In₀.₅Ga₀.₅As": {"valence": -0.54, "conduction": 0.13}, "In₀.₅Al₀.₅As": {"valence": -0.81, "conduction": 0.78}}}, "lowest held charges as the Fermi level rises through the gap of In₀.₅Ga₀.₅As": {"HSE06": ["0", "−1"], "HISS": ["+1", "0", "−1"], "TASK": ["0", "−1", "−2"], "r²SCAN": ["0"]}, "charge_transition_levels": [{"charges": "+2/+1", "eV": {"HSE06": -0.35, "HISS": -0.32, "TASK": -0.48}, "against In₀.₅Ga₀.₅As": {"under the valence edge": ["HSE06", "HISS", "TASK"]}, "in_HSE06": {"both_charges_can_be_the_lowest": true, "from the edges of In₀.₅Ga₀.₅As, eV": {"over_valence": -0.35, "under_conduction": 0.87}, "from the edges of In₀.₅Al₀.₅As, eV": {"over_valence": -0.13, "under_conduction": 1.46}, "at the fixed atoms of charge +2": {"vertical_level_eV": -0.1, "relaxation_energy_eV": 0.25}, "eV in a cell of twice the area": -0.37}}, {"charges": "+1/0", "eV": {"HSE06": -0.03, "HISS": 0.09, "TASK": -0.11, "r²SCAN": -0.14}, "against In₀.₅Ga₀.₅As": {"under the valence edge": ["HSE06", "TASK", "r²SCAN"], "in the gap": ["HISS"]}, "in_HSE06": {"both_charges_can_be_the_lowest": true, "from the edges of In₀.₅Ga₀.₅As, eV": {"over_valence": -0.03, "under_conduction": 0.54}, "from the edges of In₀.₅Al₀.₅As, eV": {"over_valence": 0.19, "under_conduction": 1.14}, "at the fixed atoms of charge +1": {"vertical_level_eV": 0.25, "relaxation_energy_eV": 0.27}, "at the fixed atoms of charge 0": {"vertical_level_eV": -0.21, "relaxation_energy_eV": 0.18}, "eV in a cell of twice the area": -0.08}}, {"charges": "0/−1", "eV": {"HSE06": 0.49, "HISS": 0.58, "TASK": 0.35, "r²SCAN": 0.24}, "against In₀.₅Ga₀.₅As": {"in the gap": ["HSE06", "HISS", "TASK"], "over the conduction edge": ["r²SCAN"]}, "in_HSE06": {"both_charges_can_be_the_lowest": true, "mass_weighted_distortion_angstrom_root_u": 5.9, "from the edges of In₀.₅Ga₀.₅As, eV": {"over_valence": 0.49, "under_conduction": 0.02}, "from the edges of In₀.₅Al₀.₅As, eV": {"over_valence": 0.71, "under_conduction": 0.62}, "at the fixed atoms of charge 0": {"vertical_level_eV": 0.78, "relaxation_energy_eV": 0.29}, "at the fixed atoms of charge −1": {"vertical_level_eV": 0.24, "relaxation_energy_eV": 0.25}, "eV in a cell of twice the area": 0.5}}, {"charges": "−1/−2", "eV": {"HSE06": 0.86, "HISS": 1.03, "TASK": 0.8, "r²SCAN": 0.66}, "against In₀.₅Ga₀.₅As": {"over the conduction edge": ["HSE06", "HISS", "r²SCAN"], "in the gap": ["TASK"]}, "in_HSE06": {"both_charges_can_be_the_lowest": true, "from the edges of In₀.₅Ga₀.₅As, eV": {"over_valence": 0.86, "under_conduction": -0.34}, "from the edges of In₀.₅Al₀.₅As, eV": {"over_valence": 1.08, "under_conduction": 0.26}, "at the fixed atoms of charge −1": {"vertical_level_eV": 1.08, "relaxation_energy_eV": 0.22}, "at the fixed atoms of charge −2": {"vertical_level_eV": 0.63, "relaxation_energy_eV": 0.23}, "eV in a cell of twice the area": 0.86}}], "U = E(q+1) + E(q−1) − 2E(q), in eV, by q": {"+1": {"HSE06": 0.33, "HISS": 0.41, "TASK": 0.37}, "0": {"HSE06": 0.52, "HISS": 0.49, "TASK": 0.46, "r²SCAN": 0.38}, "−1": {"HSE06": 0.37, "HISS": 0.45, "TASK": 0.46, "r²SCAN": 0.42}}, "charge_states": [{"charge": "+2", "formation_energy_eV": {"HSE06": 3.67, "HISS": 3.81}, "in_HSE06": {"net_spin_moment_mu_B": 0, "atoms": [{"atom": "Al193", "bonds_angstrom": {"Al141": 2.521, "In140": 2.822}, "bond_angles_degrees": [117.4], "iao_charge": 0.08}], "new_bonds_angstrom": {"In140–Al193": 2.82, "Al141–Al193": 2.52}, "largest_move_of_a_host_atom_angstrom": {"within 5 Å": 0.46, "beyond": 0.14}, "localised_orbitals": [{"eV": -0.08, "spin": "both", "filling": 0.0, "share_on_the_near_atoms": 0.71, "largest_shares": {"Al193": 0.24, "Al158": 0.12, "In140": 0.08, "As161": 0.07}}, {"eV": 0.22, "spin": "both", "filling": 0.0, "share_on_the_near_atoms": 0.73, "largest_shares": {"Al193": 0.24, "In155": 0.19, "As165": 0.07, "As134": 0.06}}], "included_correction_for_periodic_images_eV": 0.13, "near_atoms_angstrom": {"Al193": [0.03, -0.02, -0.12], "Al141": [-1.19, -1.66, -1.59], "Al158": [-1.09, 1.83, 1.75], "In140": [2.07, 1.53, -1.31], "In155": [2.19, -1.5, 1.6], "As161": [-2.29, 0.02, 2.87], "As146": [-2.34, 2.92, -0.03], "As129": [-2.45, -0.06, -3.0], "As145": [-2.46, -3.04, -0.02], "As134": [0.33, 2.83, -2.85], "As165": [0.34, -2.87, 2.84], "As133": [0.31, -3.03, -2.99], "As166": [0.45, 3.1, 3.07], "In153": [-3.96, -1.47, 1.44], "In138": [-3.99, 1.42, -1.5], "As147": [3.55, -2.97, -0.06], "Al126": [-1.04, 1.4, -4.41]}}, "change of HSE06's formation energy in a cell of twice the area, eV": 0.1}, {"charge": "+1", "formation_energy_eV": {"HSE06": 3.32, "HISS": 3.49, "r²SCAN": 3.44}, "in_HSE06": {"net_spin_moment_mu_B": 1, "atoms": [{"atom": "Al193", "bonds_angstrom": {"Al141": 2.52, "Al158": 2.674, "In140": 2.767, "In155": 2.953}, "bond_angles_degrees": [84.4, 105.9, 106.9, 111.1, 115.1, 125.6], "iao_charge": -0.02}], "new_bonds_angstrom": {"In140–Al193": 2.77, "Al141–Al193": 2.52, "In155–Al193": 2.95, "Al158–Al193": 2.67}, "largest_move_of_a_host_atom_angstrom": {"within 5 Å": 0.29, "beyond": 0.14}, "hirshfeld_spins": {"Al193": 0.26, "Al158": 0.18, "As146": 0.07, "As161": 0.06}, "hyperfine_couplings_MHz": [{"atom": "In140", "isotope": "In-115", "isotropic": 150.1, "principal_values": [125.9, 129.9, 194.7]}, {"atom": "As161", "isotope": "As-75", "isotropic": 55.4, "principal_values": [32.1, 34.1, 100.0]}, {"atom": "Al158", "isotope": "Al-27", "isotropic": 52.7, "principal_values": [29.0, 29.9, 99.0]}, {"atom": "As146", "isotope": "As-75", "isotropic": 48.5, "principal_values": [23.2, 25.3, 97.0]}], "localised_orbitals": [{"eV": 0.23, "spin": "down", "filling": 0.0, "share_on_the_near_atoms": 0.75, "largest_shares": {"Al193": 0.24, "Al158": 0.16, "In140": 0.06, "As161": 0.06}}, {"eV": 0.37, "spin": "up", "filling": 0.0, "share_on_the_near_atoms": 0.71, "largest_shares": {"Al193": 0.22, "In155": 0.16, "As165": 0.08, "In140": 0.08}}, {"eV": 0.45, "spin": "down", "filling": 0.0, "share_on_the_near_atoms": 0.71, "largest_shares": {"Al193": 0.22, "In155": 0.17, "As165": 0.08, "In140": 0.07}}], "included_correction_for_periodic_images_eV": 0.04, "near_atoms_angstrom": {"Al193": [0.05, -0.01, -0.06], "Al141": [-1.16, -1.63, -1.57], "Al158": [-1.11, 1.67, 1.66], "In140": [2.13, 1.36, -1.25], "In155": [2.19, -1.37, 1.45], "As161": [-2.4, 0.04, 2.96], "As146": [-2.39, 2.97, 0.0], "As129": [-2.44, -0.05, -2.98], "As145": [-2.46, -3.02, -0.02], "As134": [0.37, 2.76, -2.78], "As165": [0.36, -2.79, 2.79], "As133": [0.32, -3.03, -2.97], "As166": [0.38, 3.05, 3.01], "In153": [-3.96, -1.46, 1.46], "In138": [-3.97, 1.44, -1.47], "As147": [3.57, -2.96, -0.06], "Al126": [-1.01, 1.41, -4.38]}}, "change of HSE06's formation energy in a cell of twice the area, eV": 0.07}, {"charge": "0", "formation_energy_eV": {"HSE06": 3.29, "HISS": 3.58, "r²SCAN": 3.31}, "in_HSE06": {"net_spin_moment_mu_B": 0, "atoms": [{"atom": "Al193", "bonds_angstrom": {"Al141": 2.5, "Al158": 2.503, "In140": 2.757, "In155": 2.861}, "bond_angles_degrees": [77.8, 108.8, 109.1, 109.7, 110.0, 129.4], "iao_charge": -0.12}], "new_bonds_angstrom": {"In140–Al193": 2.76, "Al141–Al193": 2.5, "In155–Al193": 2.86, "Al158–Al193": 2.5}, "largest_move_of_a_host_atom_angstrom": {"within 5 Å": 0.42, "beyond": 0.21}, "localised_orbitals": [{"eV": 0.76, "spin": "both", "filling": 0.0, "share_on_the_near_atoms": 0.68, "largest_shares": {"Al193": 0.2, "In155": 0.14, "In140": 0.1, "As134": 0.08}}], "included_correction_for_periodic_images_eV": 0.0, "near_atoms_angstrom": {"Al193": [0.0, 0.0, 0.0], "Al141": [-1.06, -1.62, -1.58], "Al158": [-1.08, 1.6, 1.6], "In140": [2.17, 1.21, -1.2], "In155": [2.2, -1.27, 1.31], "As129": [-2.42, -0.06, -2.95], "As145": [-2.43, -2.98, -0.03], "As134": [0.39, 2.71, -2.71], "As146": [-2.42, 3.01, 0.06], "As165": [0.37, -2.71, 2.73], "As161": [-2.45, 0.09, 3.0], "As166": [0.33, 3.06, 3.01], "As133": [0.34, -3.07, -3.0], "In138": [-3.93, 1.46, -1.43], "In153": [-3.94, -1.44, 1.47], "As147": [3.6, -2.96, -0.07], "Al126": [-0.99, 1.39, -4.34]}}, "change of HSE06's formation energy in a cell of twice the area, eV": 0.02}, {"charge": "−1", "formation_energy_eV": {"HSE06": 3.78, "HISS": 4.16, "r²SCAN": 3.55}, "in_HSE06": {"net_spin_moment_mu_B": 1, "atoms": [{"atom": "Al193", "bonds_angstrom": {"Al141": 2.491, "Al158": 2.494, "In140": 2.628, "In155": 2.707}, "bond_angles_degrees": [91.3, 109.1, 109.6, 109.9, 110.0, 122.4], "iao_charge": -0.28}], "new_bonds_angstrom": {"In140–Al193": 2.63, "Al141–Al193": 2.49, "In155–Al193": 2.71, "Al158–Al193": 2.49}, "largest_move_of_a_host_atom_angstrom": {"within 5 Å": 0.24, "beyond": 0.09}, "hirshfeld_spins": {"Al193": 0.22, "In155": 0.21, "In140": 0.09, "As165": 0.08}, "hyperfine_couplings_MHz": [{"atom": "In155", "isotope": "In-115", "isotropic": 1153.1, "principal_values": [1054.4, 1061.3, 1343.6]}, {"atom": "In140", "isotope": "In-115", "isotropic": 708.4, "principal_values": [668.6, 682.1, 774.6]}, {"atom": "As165", "isotope": "As-75", "isotropic": 142.5, "principal_values": [112.7, 115.2, 199.5]}, {"atom": "As134", "isotope": "As-75", "isotropic": 130.4, "principal_values": [104.9, 106.4, 179.7]}], "localised_orbitals": [{"eV": 0.1, "spin": "up", "filling": 1.0, "share_on_the_near_atoms": 0.71, "largest_shares": {"Al193": 0.2, "Al158": 0.15, "As146": 0.06, "As161": 0.05}}, {"eV": 0.18, "spin": "down", "filling": 1.0, "share_on_the_near_atoms": 0.73, "largest_shares": {"Al193": 0.21, "Al158": 0.15, "In140": 0.07, "As161": 0.06}}, {"eV": 0.26, "spin": "up", "filling": 1.0, "share_on_the_near_atoms": 0.73, "largest_shares": {"Al193": 0.2, "In155": 0.14, "In140": 0.09, "As134": 0.08}}, {"eV": 1.07, "spin": "down", "filling": 0.0, "share_on_the_near_atoms": 0.74, "largest_shares": {"Al193": 0.2, "In155": 0.18, "In140": 0.08, "As165": 0.07}}], "included_correction_for_periodic_images_eV": 0.02, "near_atoms_angstrom": {"Al193": [0.18, -0.01, 0.01], "Al141": [-1.01, -1.56, -1.53], "Al158": [-1.03, 1.53, 1.55], "In140": [2.04, 1.31, -1.3], "In155": [2.06, -1.37, 1.41], "As129": [-2.38, -0.03, -2.96], "As145": [-2.39, -2.98, -0.02], "As146": [-2.38, 3.0, 0.04], "As161": [-2.42, 0.05, 3.0], "As134": [0.39, 2.85, -2.84], "As165": [0.36, -2.87, 2.87], "As166": [0.34, 3.03, 3.0], "As133": [0.35, -3.04, -2.99], "In138": [-3.92, 1.47, -1.43], "In153": [-3.93, -1.46, 1.47], "As147": [3.59, -2.95, -0.03], "Al126": [-0.99, 1.46, -4.36]}}, "change of HSE06's formation energy in a cell of twice the area, eV": 0.03}, {"charge": "−2", "formation_energy_eV": {"HSE06": 4.63, "HISS": 5.19, "r²SCAN": 4.2}, "in_HSE06": {"net_spin_moment_mu_B": 0, "atoms": [{"atom": "Al193", "bonds_angstrom": {"Al158": 2.473, "Al141": 2.474, "In155": 2.562, "In140": 2.569}, "bond_angles_degrees": [99.3, 107.5, 108.1, 109.8, 110.9, 119.3], "iao_charge": -0.41}], "new_bonds_angstrom": {"In140–Al193": 2.57, "Al141–Al193": 2.47, "In155–Al193": 2.56, "Al158–Al193": 2.47}, "largest_move_of_a_host_atom_angstrom": {"within 5 Å": 0.14, "beyond": 0.06}, "localised_orbitals": [{"eV": 0.36, "spin": "both", "filling": 1.0, "share_on_the_near_atoms": 0.72, "largest_shares": {"Al193": 0.21, "Al141": 0.18, "In140": 0.06, "As145": 0.05}}, {"eV": 0.5, "spin": "both", "filling": 1.0, "share_on_the_near_atoms": 0.75, "largest_shares": {"Al193": 0.21, "Al158": 0.15, "In140": 0.1, "As161": 0.06}}, {"eV": 0.67, "spin": "both", "filling": 1.0, "share_on_the_near_atoms": 0.76, "largest_shares": {"Al193": 0.2, "In155": 0.18, "As165": 0.08, "In140": 0.07}}], "included_correction_for_periodic_images_eV": 0.12, "near_atoms_angstrom": {"Al193": [0.25, -0.02, 0.03], "Al141": [-0.98, -1.5, -1.51], "Al158": [-1.01, 1.54, 1.49], "In140": [1.9, 1.38, -1.35], "In155": [1.93, -1.39, 1.4], "As145": [-2.36, -2.97, -0.01], "As129": [-2.38, 0.0, -2.97], "As161": [-2.38, 0.04, 2.99], "As146": [-2.38, 3.03, 0.02], "As134": [0.37, 2.95, -2.92], "As165": [0.38, -2.96, 2.95], "As133": [0.35, -3.02, -2.97], "As166": [0.34, 3.01, 2.99], "In138": [-3.92, 1.48, -1.43], "In153": [-3.91, -1.46, 1.48], "As147": [3.59, -2.94, 0.03], "Al126": [-1.0, 1.5, -4.38]}}, "change of HSE06's formation energy in a cell of twice the area, eV": 0.03}], "charges_tried_and_not_held": {"r²SCAN": {"+4": "a hole lay in the stack's own filled states, wholly or in part", "+3": "a hole lay in the stack's own filled states, wholly or in part", "+2": "a hole lay in the stack's own filled states, wholly or in part"}}, "agreement_of_the_functionals": {"formation_energies_of_one_sign": "5 of 5"}, "run_times": ["r²SCAN relaxation in our DFT code (192 atoms): 98 s on 16 vCPUs (AMD EPYC).", "search of the defect's forms with the learned potential PET-MAD, 2 runs (192 atoms): 84 to 139 s each on 16 vCPUs (AMD EPYC, Intel Xeon).", "r²SCAN single point with a search for lower states in our DFT code (192 atoms): 137 s on 32 vCPUs (AMD EPYC).", "r²SCAN rough single points on the proposed forms in our DFT code, 4 runs (192 atoms): 70 to 493 s each on 16 vCPUs (AMD EPYC 9755, Intel Xeon 6975P-C).", "r²SCAN relaxation in our DFT code, 34 runs (192 atoms): 14 to 71 s each on one H100.", "relaxations with a learned potential, and not DFT, 8 runs (192 atoms): 4 to 14 s each on one shared H100.", "r²SCAN single point with a search for lower states in our DFT code, 4 runs (192 atoms): 17 to 24 s each on one H100.", "HSE06 relaxation in our DFT code (192 atoms): 211 s on 32 vCPUs (AMD EPYC).", "HSE06 single point with a search for lower states in our DFT code (192 atoms): 59 s on one H200.", "HSE06 relaxation in our DFT code, 11 runs (192 to 384 atoms): 19 to 155 s each on one H100.", "HSE06 single point with a search for lower states in our DFT code, 12 runs (192 atoms): 61 to 142 s each on one H100.", "HISS single point with a search for lower states in our DFT code, 6 runs (192 atoms): 78 to 121 s each on one H100.", "TASK single point with a search for lower states in our DFT code, 5 runs (192 atoms): 18 to 48 s each on one H100.", "TASK single point with a search for lower states in our DFT code (192 atoms): 144 s on 32 vCPUs (AMD EPYC)."]}